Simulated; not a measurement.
{"formula": "LiAlSi2O6", "space_group": "C2/c", "property": "effective masses", "method": {"name": "r²SCAN without spin–orbit coupling or phonons, as the bare bands' conductivity masses, averaged over each edge's carriers at 300 K", "program": "The DFT code and BoltzTraP2 26.3.1", "known_error": "We have no test on bands as narrow as its holes', whose masses depend strongly on the functional, and whose real carriers often hop as small polarons, while in our tests the electrons' masses of 12 semiconductors were 8% off HSE06's."}, "notes": ["A carrier's mass is the harmonic mean over directions.", "The distance to the next band is the least at one k-point, among the states within 0.1 eV of the edge.", "Coordinates of k are in the reciprocal axes of the conventional cell.", "The remaining notes are on the crystal's structure and ground state.", "The gap in r²SCAN is typically 20 to 30% too narrow, by our tests."], "structure": {"cell": {"a": 9.495, "b": 8.388, "c": 5.221, "beta": 110.42}, "sites": [["Li", "4e", 0, 0.2284, 0.25], ["Al", "4e", 0, 0.5929, 0.25], ["Si", "8f", 0.2061, 0.0937, 0.7416], ["O", "8f", 0.1095, 0.4171, 0.1416], ["O", "8f", 0.1348, 0.2673, 0.6997], ["O", "8f", 0.1441, 0.0158, 0.4367]], "relaxed_in": "r²SCAN", "starting_structure": "a measured one from the Crystallography Open Database"}, "values": {"electron_mass_mₑ": 0.48, "electron_masses_by_direction_mₑ": {"along b": 0.47, "at 13° from [10−1]": 0.48, "at 21° from [101]": 0.49}, "electron_density_of_states_mass_mₑ": 0.47, "effective_density_of_conduction_states_at_300_K_per_cm3": 8.1e+18, "conduction_bottom_at": "Γ", "distance_to_the_next_conduction_band_eV": 3.03, "hole_mass_mₑ": 3.0, "hole_masses_by_direction_mₑ": {"at 10° from c": 1.5, "along b": 3.8, "at 10° from the normal to the bc plane": 20}, "hole_density_of_states_mass_mₑ": 4.2, "effective_density_of_valence_states_at_300_K_per_cm3": 2.2e+20, "valence_top_at": "zone-boundary point k = (1, 0, 0)", "distance_to_the_next_valence_band_eV": 0.12}, "ground_state": {"method": "r²SCAN", "program": "dft", "energy_above_hull_meV_per_atom": 7, "magnetic_order": "none"}, "run_times": {"this_property": ["r²SCAN single point with band energies, 5 runs (20 atoms, 48 k-points): from 8 s (bands at 84 k-points) to 18 s (bands at 211 k-points) on 16 vCPUs (AMD EPYC), summing to 58 s.", "BoltzTraP2, band interpolation and Boltzmann transport (20 atoms, 5 bands, 549 irreducible k-points): 7 s on 4 vCPUs (Intel Xeon).", "Together these used 16 vCPU-minutes."]}}